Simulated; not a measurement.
{"formula": "Na2CuFeF7", "space_group": "C2/c", "property": "a calculation that gave no result", "of": {"calculation": "magnetocrystalline anisotropy", "settings": {"functional": "r2SCAN", "self-consistent": false}}, "method": {"name": "magnetocrystalline anisotropy, for the crystal as relaxed in r²SCAN+U (U = 3 eV on Cu and 2.5 eV on Fe)", "program": "dft"}, "notes": ["The remaining notes are on the crystal's structure and ground state.", "In our tests on five chlorides and bromides, the gap in r²SCAN with a U was up to 1.5 eV too narrow. We have tested no fluoride, whose gap may be several eV too narrow.", "r²SCAN+U can choose the wrong magnetic order, or give one to a crystal that really has none.", "Where Cu is beyond divalent, the gap and the moments can be false: r²SCAN with a U gave both to LaCuO₃, whose films are paramagnetic metals (Wang et al., arXiv:2504.07369, 2025)."], "caution": "The crystal's structure or ground state is in some doubt; see the notes after the results.", "structure": {"cell": {"a": 12.501, "b": 7.293, "c": 12.89, "beta": 110.26}, "sites": [["Na", "4a", 0, 0, 0], ["Na", "4e", 0, 0.2332, 0.25], ["Na", "8f", 0.2479, 0.4588, 0.2501], ["Cu", "4b", 0, 0.5, 0], ["Cu", "4c", 0.25, 0.25, 0], ["Fe", "4d", 0.25, 0.25, 0.5], ["Fe", "4e", 0, 0.7585, 0.25], ["F", "8f", 0.0476, 0.047, 0.6738], ["F", "8f", 0.0542, 0.4349, 0.6792], ["F", "8f", 0.0896, 0.3113, 0.4611], ["F", "8f", 0.1218, 0.3308, 0.049], ["F", "8f", 0.1581, 0.2319, 0.8504], ["F", "8f", 0.2039, 0.0136, 0.5366], ["F", "8f", 0.2094, 0.1981, 0.3418]], "relaxed_in": "r²SCAN+U (U = 3 eV on Cu and 2.5 eV on Fe)", "starting_structure": "a measured one from the Crystallography Open Database"}, "ground_state": {"method": "r²SCAN+U", "program": "dft", "energy_above_hull_meV_per_atom": 7, "magnetic_order": "ferrimagnetic", "kind_of_order_is_decided_in_this_method": false}, "notes_on_the_results": {"notes": ["The anisotropy is not settled, since the spins' response to spin–orbit coupling comes out unstable. An unstable response may be the method's fault, or the calculated collinear order may be no minimum.", "The remaining notes are on the crystal's structure and ground state.", "The magnetic order is undecided, since the lowest states are too close to rank with confidence.", "The gap depends on the order: in r²SCAN+U and on the same k-points, another state, with opposed spins and no net moment, has a gap that is 0.11 eV wider."]}, "run_times": {"this_calculation": ["r²SCAN single point with force-theorem magnetic anisotropy, stopped by an error, 3 runs (44 atoms, 24 k-points, spin-polarised): 2.2 to 4.8 min each on 16 vCPUs (AMD EPYC), summing to 9.6 min."]}}